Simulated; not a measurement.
{"formula": "Na2PdTeO6", "space_group": "P-31c", "property": "relaxed structure and formation energy", "method": {"name": "r²SCAN", "program": "dft", "known_error": "On oxides and halides in our tests, it missed measured formation enthalpies by 0.07 eV per atom and volumes by 1% on average. Its competing phases and elements may have used any of our builds. Put on one zero, their energies agreed within 0.13 meV per atom in nine of ten, but about one magnetic run in fifty ended in another state."}, "notes": ["A learned potential took the relaxation's first steps, and DFT finished it. No distortion of lower symmetry was looked for, except any that an order of spins or orbitals brings, so the crystal may be unstable against one.", "The values with spin–orbit coupling rest on a further run, with no atom moved. All the others leave it out.", "The hull is built from a list of measured and predicted phases of these elements, in the same method. Most of those were relaxed by a learned potential and then loosely by DFT, which in a few left the potential's cell as it was.", "In our tests the cohesive energies of 22 transition metals missed by 0.4 eV per atom on average, and a compound carries its elements' errors in proportion.", "The formation energy is relative to bcc Na, fcc Pd (ferromagnetic in r²SCAN, unlike the real metal; the moments lower that metal by about 10 meV per Pd atom), trigonal Te and O₂ molecules.", "Our list of phases has no other structure of this formula, so none was compared.", "In our tests on compounds of Rh, Ir, Pd, Pt or Au with oxygen or a halogen, the gap in r²SCAN was typically 30 to 50% narrower than HSE06's, which may itself be too wide."], "structure": {"cell": {"a": 5.219, "c": 10.478}, "sites": [["Na", "4f", "1/3", "2/3", 0.5346], ["Pd", "2c", "1/3", "2/3", 0.25], ["Te", "2a", 0, 0, 0.25], ["O", "12i", 0.0367, 0.3256, 0.1456]], "relaxed_in": "r²SCAN", "before_relaxation": {"source": "a guess, made by putting other elements into another crystal's structure, and relaxing or resizing it with learned potentials", "space_group": "P-31c", "cell": {"a": 5.214, "c": 10.515}, "sites": [["Na", "4f", "1/3", "2/3", 0.5328], ["Pd", "2c", "1/3", "2/3", 0.25], ["Te", "2a", 0, 0, 0.25], ["O", "12i", 0.0375, 0.3269, 0.145]]}}, "values": {"formation_energy_eV_per_atom": -1.289, "energy_above_hull_meV_per_atom": 0, "cohesive_energy_eV_per_atom": 3.85, "band_gap_eV": 2.1, "gap_is_direct": true, "least_direct_gap_eV": 2.1, "density_g_per_cm3": 5.05, "volume_Å3_per_atom": 12.36, "magnetic_order": "none", "formation_energy_with_spin_orbit_eV_per_atom": -1.284, "band_gap_with_spin_orbit_eV": 2.08, "least_direct_gap_with_spin_orbit_eV": 2.08, "dimensions_of_bonding": 3, "is_polar": false, "nearest_neighbours_Å": {"Te–O": 1.95, "Pd–O": 2.0, "Na–O": 2.27}, "neighbours": {"Na": "6 O (3 at 2.27 and 3 at 2.52 Å) [NaO₆ octahedron, uneven bonds, angles 70 to 100°]", "Pd": "6 O at 2.00 Å [PdO₆ octahedron, angles 79 to 96°]", "Te": "6 O at 1.95 Å [TeO₆ octahedron, angles 82 to 96°]", "O": "1 Te at 1.95 Å, 1 Pd at 2.00 Å (Te–O–Pd 99°) and 2 Na at 2.27 and 2.52 Å"}, "shortest_distances_of_other_pairs_Å": {"Na–Pd": 2.98, "Na–Na": 3.1}, "lowest_mixture_of_other_formulas": [{"formula": "Na2TeO4", "space_group": "P4_122", "share_of_atoms": 0.467, "formation_energy_eV_per_atom": -1.558, "structure_is_by_analogy": true}, {"formula": "NaPd3O6", "space_group": "P2/m", "share_of_atoms": 0.333, "formation_energy_eV_per_atom": -0.752, "structure_is_from": "our own calculations"}, {"formula": "Na2Te2O7", "space_group": "Imma", "share_of_atoms": 0.183, "formation_energy_eV_per_atom": -1.382, "structure_is_from": "the Materials Project"}, {"formula": "O2", "space_group": "C2/m", "share_of_atoms": 0.017, "formation_energy_eV_per_atom": -0.028, "structure_is_from": "the Materials Project"}], "energy_above_that_mixture_meV_per_atom": -57}, "notes_on_the_results": {"notes": ["Through its 6 O, Na shares a face with 1 Pd, edges with 3 Na, and corners with 3 Pd and 6 Te. Through its 6 O, Pd shares faces with 2 Na, edges with 3 Te, and corners with 6 Na. Through its 6 O, Te shares edges with 3 Pd, and corners with 12 Na.", "The relaxed crystal is itself among the listed phases, one built by analogy with a form of Na₂MnTeO₆.", "No moments survive from a start with parallel spins.", "The band gap is direct, at a point near k = (0.67, −0.33, 0.27). Here k is in the reciprocal axes of the conventional cell."]}, "run_times": {"relaxation_and_ground_state": ["The learned potential PET-MAD, first guess at the structure, which DFT may not use (20 atoms): 14 s on 4 vCPUs (AMD EPYC).", "r²SCAN single point, 3 runs (20 atoms): from 13 s (32 k-points) to 39 s (196 k-points) on 4 vCPUs (Intel Xeon), summing to 80 s.", "r²SCAN relaxation (20 atoms, 48 k-points, 7 steps): 32 s on 4 vCPUs (Intel Xeon).", "r²SCAN single point with band energies, 2 runs (20 atoms, 48 k-points): 21 s (bands at 14 k-points) and 29 s (bands at 36 k-points) on 4 vCPUs (Intel Xeon).", "r²SCAN single point with band energies (20 atoms, 48 k-points, bands at 63 k-points): 6 s on 16 vCPUs (AMD EPYC).", "r²SCAN+SOC single point with band energies (20 atoms, 32 k-points, bands at 11 k-points): 7 s on 16 vCPUs (AMD EPYC).", "Together these used 15 vCPU-minutes."]}}